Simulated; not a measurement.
{"formula": "C14H15ClN2O", "space_group": "P-1", "property": "effective masses", "method": {"name": "r²SCAN+rVV10 without spin–orbit coupling or phonons, as the bare bands' conductivity masses, averaged over each edge's carriers at 300 K", "program": "The DFT code and BoltzTraP2 26.3.1"}, "notes": ["A carrier's mass is the harmonic mean over directions.", "The distance to the next band is the least at one k-point, among the states within 0.1 eV of the edge.", "A density-of-states mass gives the effective density of states at 300 K, and can lie under the conductivity mass where a band isn't parabolic.", "Coordinates of k are in the reciprocal axes of the conventional cell.", "The remaining notes are on the crystal's structure and ground state.", "In a crystal of molecules, the gap in r²SCAN+rVV10 was typically 35 to 45% narrower than by G₀W₀ in our tests."], "values": {"electron_mass_mₑ": 14, "electron_masses_by_direction_mₑ": {"at 9° from b": 6.8, "at 3° from [10−1]": 25, "at 28° from [101]": 37}, "electron_density_of_states_mass_mₑ": 9.5, "effective_density_of_conduction_states_at_300_K_per_cm3": 7.4e+20, "conduction_bottom_at": "zone-boundary point k = (0, 0.5, 0)", "distance_to_the_next_conduction_band_eV": 0.15, "hole_mass_mₑ": 11, "hole_masses_by_direction_mₑ": {"at 18° from [11−1]": 8.0, "at 18° from [111]": 9.9, "at 8° from [1−10]": 19}, "hole_density_of_states_mass_mₑ": 7.2, "effective_density_of_valence_states_at_300_K_per_cm3": 4.9e+20, "valence_top_at": "zone-boundary point k = (0, 0.5, −0.5)", "distance_to_the_next_valence_band_eV": 0.02}, "structure": {"cell": {"a": 6.884, "b": 9.639, "c": 10.243, "alpha": 97.98, "beta": 100.22, "gamma": 112.97}, "sites": [["C", "2i", 0.0434, 0.1996, 0.0772], ["C", "2i", 0.087, 0.3465, 0.0507], ["C", "2i", 0.0809, 0.1827, 0.2091], ["C", "2i", 0.157, 0.4735, 0.1559], ["C", "2i", 0.1559, 0.3112, 0.3199], ["C", "2i", 0.1858, 0.4564, 0.2911], ["C", "2i", 0.2004, 0.3002, 0.4597], ["C", "2i", 0.2568, 0.4354, 0.5646], ["C", "2i", 0.2764, 0.5754, 0.5269], ["C", "2i", 0.2956, 0.4359, 0.7046], ["C", "2i", 0.333, 0.7102, 0.6265], ["C", "2i", 0.3524, 0.5685, 0.8013], ["C", "2i", 0.3719, 0.7063, 0.7618], ["C", "2i", 0.4115, 0.1382, 0.8805], ["H", "2i", -0.0197, 0.1009, -0.0083], ["H", "2i", 0.0639, 0.357, 0.9457], ["H", "2i", 0.0509, 0.0692, 0.228], ["H", "2i", 0.1907, 0.588, 0.1386], ["H", "2i", 0.1713, 0.0774, 0.4188], ["H", "2i", 0.2309, 0.1608, 0.589], ["H", "2i", 0.2467, 0.6823, 0.3684], ["H", "2i", 0.2801, 0.3304, 0.7364], ["H", "2i", 0.3472, 0.8156, 0.5945], ["H", "2i", 0.3291, 0.2089, 0.9119], ["H", "2i", 0.3833, 0.5669, 0.9084], ["H", "2i", 0.3557, 0.0352, 0.9227], ["H", "2i", 0.4174, 0.811, 0.8382], ["H", "2i", 0.4123, 0.7962, 0.0766], ["H", "2i", 0.488, 0.0914, 0.7113], ["O", "2i", 0.3594, 0.0976, 0.7361], ["N", "2i", 0.1915, 0.1698, 0.4908], ["N", "2i", 0.2442, 0.5817, 0.3936], ["Cl", "2i", 0.1995, 0.8717, 0.3024]], "relaxed_in": "r²SCAN+rVV10", "starting_structure": "a measured one from the Crystallography Open Database"}, "ground_state": {"method": "r²SCAN+rVV10", "program": "dft", "energy_above_hull_meV_per_atom": 148, "magnetic_order": "none"}, "notes_on_the_results": {"notes": ["The remaining notes are on the crystal's structure and ground state.", "Its volume ends 8% smaller than in the measured structure from which it began. The calculation leaves out thermal and zero-point expansion."], "on_the_method": {"known_error": "We have no test on crystals of molecules or on bands as narrow as its electrons' and holes', whose masses depend strongly on the functional, and whose real carriers often hop as small polarons."}}, "run_times": {"this_property": ["r²SCAN+rVV10 single point with band energies, 5 runs (66 atoms, 18 k-points): from 8 s (bands at 1 k-point) to 57 s (bands at 320 k-points) on 16 vCPUs, summing to 2.7 min.", "BoltzTraP2, band interpolation and Boltzmann transport (66 atoms, 4 bands, 276 irreducible k-points): 2 s on 4 vCPUs (AMD EPYC).", "Together these used 44 vCPU-minutes."]}}